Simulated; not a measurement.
{"series": "iPr-amd* + HCOOH* → HiPr-amd* + HCOO* (HiPr-amd is N,N'-diisopropylacetamidine, C8H18N2) (iPr-amd is N,N'-diisopropylacetamidinate, C8H17N2), on the clean faces of conductors", "what_changes": "the face", "about": "These values are gathered from the members' own records, and the series may have further members that aren't given here. A pair of members is compared in the methods that have both. The methods disagree on it if two put it in opposite orders, each by more than any stated margin, and it's otherwise too close to tell if one is within that margin. Signs are counted likewise. A percentage is null where the mean size is within the margin. Agreement between methods doesn't show that they're right.", "quantities": [{"quantity": "the reaction's energy, in eV", "methods_and_checks": ["Plane-wave PAW DFT. rev-vdW-DF2 made the structures and vibrations, from starts that learned potentials proposed, and r²SCAN+rVV10, optB88-vdW and RPBE are single points on those structures. optB88-vdW is close kin to rev-vdW-DF2, so their agreement shows little, and RPBE has no dispersion, so it binds large fragments too weakly. A star marks what is adsorbed. Each fragment is alone in its cell on a clean face, where a film that grows is crowded and rough. Energies are electronic, with no zero-point energy unless they say so. Against 9 binding energies of H, O and small molecules on Ru, Rh and Ir, derived from measurements, the mean absolute error was 0.33 eV (29% of the mean size) in rev-vdW-DF2, 0.49 (43%) in r²SCAN+rVV10, 0.33 (29%) in optB88-vdW and 0.29 (25%) in RPBE. In rev-vdW-DF2, all of them were too strong. RPBE's error is mostly that of NH₃ and two alkanes, which it binds too weakly or not at all. In rev-vdW-DF2, 7 differences between them of over 0.2 eV (0.61 on average) were 25% off, and 100% had the right sign. So rev-vdW-DF2 missed our pass mark (0.2 eV and 25%, with differences under 50% off and 85% right in sign). Trends between faces are barely tested. No measured case had a halogen, a precursor or a large ligand, or was on Mo or a compound."], "members": [{"member": "Co(0001)", "rev-vdW-DF2": -0.49, "r²SCAN+rVV10": -0.28, "optB88-vdW": -0.49, "RPBE": -0.05}, {"member": "Cu(111)", "rev-vdW-DF2": -0.55, "r²SCAN+rVV10": -0.57, "optB88-vdW": -0.61, "RPBE": -0.71}], "agreement": {"margin": 0.05, "all methods but RPBE": {"on_each_member's_sign": {"agree": 2, "disagree": 0}, "on_each_pair's_order": {"agree": 1, "disagree": 0}}, "all methods": {"on_each_member's_sign": {"agree": 1, "disagree": 0, "too_close_to_tell": 1}, "on_each_pair's_order": {"agree": 1, "disagree": 0}}, "r²SCAN+rVV10 against rev-vdW-DF2": {"on_each_member's_sign": {"agree": 2, "disagree": 0}, "on_each_pair's_order": {"agree": 1, "disagree": 0}, "mean_difference": 0.095, "mean_absolute_difference_as_percent_of_the_mean_size": 22.1, "mean_absolute_difference_in_changes_between_members_as_percent_of_their_mean_size": 383.3}, "optB88-vdW against rev-vdW-DF2": {"on_each_member's_sign": {"agree": 2, "disagree": 0}, "on_each_pair's_order": {"agree": 1, "disagree": 0}, "mean_difference": -0.03, "mean_absolute_difference_as_percent_of_the_mean_size": 5.8, "mean_absolute_difference_in_changes_between_members_as_percent_of_their_mean_size": 100.0}, "RPBE against rev-vdW-DF2": {"on_each_member's_sign": {"agree": 1, "disagree": 0, "too_close_to_tell": 1}, "on_each_pair's_order": {"agree": 1, "disagree": 0}, "mean_difference": 0.14, "mean_absolute_difference_as_percent_of_the_mean_size": 57.7, "mean_absolute_difference_in_changes_between_members_as_percent_of_their_mean_size": 1000.0}}}, {"quantity": "the barrier, as the rise from the reactants to the highest of them, the top and the products, in eV", "methods_and_checks": ["Plane-wave PAW DFT. rev-vdW-DF2 made the structures and vibrations, from starts that learned potentials proposed, and r²SCAN+rVV10, optB88-vdW and RPBE are single points on those structures. optB88-vdW is close kin to rev-vdW-DF2, so their agreement shows little, and RPBE has no dispersion, so it binds large fragments too weakly. A star marks what is adsorbed. Each fragment is alone in its cell on a clean face, where a film that grows is crowded and rough. Energies are electronic, with no zero-point energy unless they say so. Against 15 barriers of small molecules on Ru, Rh, Ir and NiAl, derived from measurements (three are those of functionals that match molecular beams, one of them RPBE), the mean absolute error was 0.41 eV (46% of the mean size) in rev-vdW-DF2, 0.50 (55%) in r²SCAN+rVV10, 0.35 (39%) in optB88-vdW and 0.16 (18%) in RPBE. On average rev-vdW-DF2 put the 7 from the gas 0.56 eV (77%) too low, the 5 splittings on the surface 0.29 eV (31%) too low and the 3 recombinations 0.28 eV (22%) too high. In rev-vdW-DF2, 29 differences between them of over 0.2 eV (0.87 on average) were 58% off, and 86% had the right sign. So rev-vdW-DF2 missed our pass mark (0.2 eV and 25%, with differences under 50% off and 85% right in sign). RPBE met it. Trends between faces are barely tested. No measured case had a halogen, a precursor or a large ligand, or was on Mo or a silicide."], "members": [{"member": "Co(0001)", "rev-vdW-DF2": 0.4, "r²SCAN+rVV10": 0.38, "optB88-vdW": 0.35, "RPBE": 0.69}, {"member": "Cu(111)", "rev-vdW-DF2": 0.11, "r²SCAN+rVV10": 0.08, "optB88-vdW": 0.07, "RPBE": 0.5}], "agreement": {"margin": 0.05, "all methods but RPBE": {"on_each_member's_sign": {"agree": 2, "disagree": 0}, "on_each_pair's_order": {"agree": 1, "disagree": 0}}, "all methods": {"on_each_member's_sign": {"agree": 2, "disagree": 0}, "on_each_pair's_order": {"agree": 1, "disagree": 0}}, "r²SCAN+rVV10 against rev-vdW-DF2": {"on_each_member's_sign": {"agree": 2, "disagree": 0}, "on_each_pair's_order": {"agree": 1, "disagree": 0}, "mean_difference": -0.025, "mean_absolute_difference_as_percent_of_the_mean_size": 9.8, "mean_absolute_difference_in_changes_between_members_as_percent_of_their_mean_size": 3.4}, "optB88-vdW against rev-vdW-DF2": {"on_each_member's_sign": {"agree": 2, "disagree": 0}, "on_each_pair's_order": {"agree": 1, "disagree": 0}, "mean_difference": -0.045, "mean_absolute_difference_as_percent_of_the_mean_size": 17.6, "mean_absolute_difference_in_changes_between_members_as_percent_of_their_mean_size": 3.4}, "RPBE against rev-vdW-DF2": {"on_each_member's_sign": {"agree": 2, "disagree": 0}, "on_each_pair's_order": {"agree": 1, "disagree": 0}, "mean_difference": 0.34, "mean_absolute_difference_as_percent_of_the_mean_size": 133.3, "mean_absolute_difference_in_changes_between_members_as_percent_of_their_mean_size": 34.5}}}]}